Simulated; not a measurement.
{"formula": "SnB4O7", "space_group": "Pmn2_1", "property": "point defect", "of": {"defect": "Ge on B's site", "site": ["B", "4b", 0.1227, 0.6721, 0.445]}, "method": {"name": "r²SCAN supercell at one k-point, searched from several starting structures in PBEsol, corrected for its size, and set against HSE06's band edges", "program": "VASP 6.6.1, with our DFT code for the band edges and the permittivity, and pydefect 0.10.1 for the correction"}, "notes": ["The remaining notes are on the crystal's structure and ground state.", "The measured crystal that matches it was made under high pressure, and may be only metastable at normal pressure.", "The gap in r²SCAN is typically 20 to 30% too narrow, by our tests."], "caution": "Some of these results are doubtful; see the notes after them.", "values": {"host_band_gap_eV": 4.79, "stable_charges": [1, -1, -3], "further_charges_may_be_stable": true, "transition_levels": [{"charges": "+1/-1", "above_valence_band_eV": 3.07, "below_conduction_band_eV": 1.72}, {"charges": "-1/-3", "above_valence_band_eV": 4.28, "below_conduction_band_eV": 0.52}], "formation_energy_with_fermi_level_at_valence_band_top_eV": {"+1": 0.2, "0": 3.76, "-1": 6.34, "-2": 10.71, "-3": 14.89}, "formation_energy_with_fermi_level_in_mid_gap_eV": 2.6, "growth_for_these_energies": {"favours_the_defect": "most", "chemical_potentials_from_elements_at_0_K_eV": {"Ge": 0.0, "B": -2.27}, "in_equilibrium_with": ["elemental Ge", "solid Sn₃B₄O₉ from OQMD", "solid GeO₂ from the Materials Project"]}, "capture_of_a_carrier": {"charge_before": -1, "captures": "hole", "zero_phonon_line_eV": 2.58, "relaxation_energy_eV": 0.94, "mean_phonon_energy_meV": 87, "huang_rhys_factor": 10.7, "classical_barrier_to_nonradiative_capture_eV": 0.72, "emission_peak_if_radiative_eV": 1.64, "emission_width_at_300_K_eV": 0.7}}, "structure": {"cell": {"a": 10.872, "b": 4.451, "c": 4.237}, "sites": [["Sn", "2a", 0, 0.1705, 0], ["B", "4b", 0.1227, 0.6721, 0.445], ["B", "4b", 0.2489, 0.8238, 0.9143], ["O", "2a", 0, 0.768, 0.3361], ["O", "4b", 0.1382, 0.7273, 0.7744], ["O", "4b", 0.143, 0.3591, 0.3645], ["O", "4b", 0.2189, 0.8713, 0.2684]], "relaxed_in": "r²SCAN", "starting_structure": "a measured one from the Crystallography Open Database"}, "ground_state": {"method": "r²SCAN", "program": "our DFT code", "energy_above_hull_meV_per_atom": 0, "magnetic_order": "none"}, "notes_on_the_results": {"notes": ["Charges from +1 to −3 were calculated, in a supercell of 120 atoms whose images lie 9.6 Å apart. There, at one mean-value k-point, away from Γ, VASP relaxed 22 defect structures with PBEsol, and then, with r²SCAN, the best at each charge that the defect held. A relaxation stops, often at its first step in the second functional, once it is predicted to gain under 4 meV more in the first or 8 meV in the second, and that gain is counted. One that runs out of steps may have up to 50 meV left. The size correction (after Kumagai and Oba) uses a static permittivity of 13 to 27 by axis. Of two sites it is on the one that is lowest at a charge of +1, by 0.20 eV in PBEsol. Its other charges were started only there, and on another site its levels may differ.", "Aligned by the mean electrostatic potential, HSE06's valence-band top lies 0.54 eV below r²SCAN's, and its conduction-band bottom 0.20 eV above r²SCAN's, whose gap is 4.05 eV with the supercell's settings. These values leave out spin–orbit coupling, which narrows the ground state's gap by 0.05 eV. Unless it is said below, a deep level stays put while those edges move, so its depth changes by that edge's shift.", "The level (+1/−1) takes more than one electron at once (negative U), and there the charge 0 lies 0.49 eV higher. The level (−1/−3) takes more than one electron at once, but there the charge −2 lies 0.09 eV higher, so near that a negative U isn't shown.", "At a charge of +1, it has 4 O at 1.72 to 1.78 Å, where B had 4 O at 1.43 to 1.56 Å. At a charge of −1, it has 3 O at 1.81 to 1.87 Å, where B had 4 O at 1.43 to 1.56 Å (of which 1 O is now 2.87 Å away), and lies 1.1 Å off the site. At a charge of −3, it has 3 O at 1.87 to 2.16 Å, where B had 4 O at 1.43 to 1.56 Å (of which 2 O are now 2.59 to 3.48 Å away), and lies 1.9 Å off the site, and 2 Sn atoms have moved 0.8 to 1.0 Å off their sites.", "At a charge of −1 the defect can capture a hole from the valence-band top, which frees 2.58 eV. The atoms then move, by 2.4 amu^½ Å in mass-weighted distance, and give 0.94 eV to phonons, so the emission peaks at 1.64 eV. Of that relaxation, 0.36 eV is the correction for the cell's size, mostly for the ions' polarisation beyond it. The motion and its forces are only those within the cell. By the forces that set off that motion, the phonons' mean energy is 87 meV, and so the Huang–Rhys factor is 11. That makes the band 0.67 eV wide at half its height in the cold, and 0.70 eV at 300 K. The two states' parabolas cross 0.72 eV up, which is the classical barrier to capture without light. Any error in HSE06's gap passes into these energies. This capture is at the level (0/−1), 2.58 eV above the valence-band top and 2.21 eV below the conduction-band bottom. That isn't among the levels above, since the state at a charge of 0 misses being stable by 0.49 eV where it comes nearest. In that state, with one unpaired electron and 56% of the atoms' spin on one Ge and one Sn, it has 3 O at 1.75 to 1.83 Å, where B had 4 O at 1.43 to 1.56 Å (of which 1 O is now 2.84 Å away), and lies 1.1 Å off the site. Stiff modes rule the phonons' mean energy, so the Huang–Rhys factor is a lower bound. The hole is taken from its band's edge, though by this method it first traps itself in this crystal, by 0.60 eV, which would lower the zero-phonon line by as much. In our tests in GaN, this method's emission peaks were 0.15 to 0.9 eV too low.", "O₂ is taken as no richer than at 1000 K and 1 bar, and all else is at 0 K. The supercell's shape and volume were held, and the strain around this Ge reaches its images, so the formation energies may be too high or too low.", "Only the nearest neighbours are listed, so longer bonds may be left out. HSE06 often makes so wide a gap too narrow, by a few tenths of an eV or, in the widest, by over 2 eV, so levels may lie further from one edge or both than is given, and one just inside the true gap may be missed. The edges' error also passes into the formation energies of charged states, and of those with a shallow or localised carrier."], "on_the_method": {"known_error": "Twenty donors' levels were 0.15 eV from measured ones on average, but the seven deeper than 0.1 eV were 0.4 off and the worst 1.4; formation energies were 0.5 eV off for Schottky and Frenkel pairs, nearly all in halides, and a like calculation of neutral oxygen vacancies was 0.8 eV off."}}, "run_times": {"this_property": ["Our DFT code, r²SCAN single point (24 atoms, 60 k-points): 15 s on 4 vCPUs (AMD EPYC).", "Our DFT code, HSE06 single point with band energies (24 atoms, 36 k-points, bands at 1 k-point): 51 s on 16 vCPUs (AMD EPYC).", "Our DFT code, r²SCAN single point with band energies (24 atoms, 147 k-points, bands at 4 k-points): 25 s on 4 vCPUs (AMD EPYC).", "Our DFT code, r²SCAN DFPT Γ-point phonons, permittivity and Born charges with their ground state (24 atoms, 60 k-points, further k-points of its own for the field's response): 56 s on 16 vCPUs (AMD EPYC).", "pydefect, finite-size charge corrections, 25 runs: 2 to 4 s each on 4 vCPUs, summing to 69 s.", "Its runs, timed or not, include those on the perfect crystal, and any on an element, but not those behind its hull of competing phases."]}}